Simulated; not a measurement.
{"formula": "KCaF3", "space_group": "Pnma", "property": "point defect", "of": {"defect": "interstitial F"}, "method": {"name": "r²SCAN supercell at one k-point, searched from several starting structures in PBEsol, corrected for its size, and set against HSE06's band edges", "program": "VASP 6.6.1, with our DFT code for the band edges and the permittivity, and pydefect 0.10.1 for the correction"}, "notes": ["Charges from +1 to −1 were calculated, in a supercell of 80 atoms whose images lie 12.2 Å apart. There, at one mean-value k-point, away from Γ, VASP relaxed nine defect structures with PBEsol, and then, with r²SCAN, the best at each charge that the defect held. A relaxation stops, often at its first step in the second functional, once it is predicted to gain under 4 meV more in the first or 8 meV in the second, and that gain is counted. One that runs out of steps may have up to 50 meV left. The size correction (after Kumagai and Oba) uses a static permittivity of 7.2 to 10.0 by axis.", "The remaining notes are on the crystal's structure and ground state.", "The gap of a halide in r²SCAN is typically 25 to 35% too narrow, by our tests."], "caution": "Some of these results are doubtful; see the notes after them.", "values": {"host_band_gap_eV": 8.96, "stable_charges": [1, 0, -1], "transition_levels": [{"charges": "+1/0", "above_valence_band_eV": 0.85, "below_conduction_band_eV": 8.11}, {"charges": "0/-1", "above_valence_band_eV": 2.55, "below_conduction_band_eV": 6.42}], "formation_energy_with_fermi_level_at_valence_band_top_eV": {"+1": 0.45, "0": 1.3, "-1": 3.85}, "formation_energy_with_fermi_level_in_mid_gap_eV": -0.64, "growth_for_these_energies": {"favours_the_defect": "most", "chemical_potentials_from_elements_at_0_K_eV": {"F": -1.09}, "in_equilibrium_with": ["F₂ gas at 1000 K and 1 bar"]}, "opposite_growth": {"chemical_potentials_from_elements_at_0_K_eV": {"F": -5.86}, "in_equilibrium_with": ["elemental K", "solid KF from the Materials Project"], "adds_to_formation_energy_eV": 4.77}, "unpaired_electrons": {"+1": 0, "0": 1, "-1": 0}, "capture_of_a_carrier": {"charge_before": 0, "captures": "electron", "zero_phonon_line_eV": 6.42, "relaxation_energy_eV": 2.69, "mean_phonon_energy_meV": 54, "huang_rhys_factor": 50.0, "classical_barrier_to_nonradiative_capture_eV": 1.29, "emission_peak_if_radiative_eV": 3.73, "emission_width_at_300_K_eV": 1.02}}, "structure": {"cell": {"a": 6.227, "b": 8.697, "c": 6.113}, "sites": [["K", "4c", 0.0422, 0.25, 0.4891], ["Ca", "4a", 0, 0, 0], ["F", "4c", 0.4719, 0.25, 0.5831], ["F", "8d", 0.2096, 0.5443, 0.708]], "relaxed_in": "r²SCAN", "starting_structure": "a calculated one from the Materials Project"}, "ground_state": {"method": "r²SCAN", "program": "our DFT code", "energy_above_hull_meV_per_atom": 1, "magnetic_order": "none"}, "notes_on_the_results": {"notes": ["Aligned by the mean electrostatic potential, HSE06's valence-band top lies 1.04 eV below r²SCAN's, and its conduction-band bottom 0.26 eV above r²SCAN's, whose gap is 7.66 eV with the supercell's settings. Unless it is said below, a deep level stays put while those edges move, so its depth changes by that edge's shift.", "At a charge of −1, it has 2 Ca at 2.28 Å, 2 K at 2.51 to 2.59 Å and 3 F at 2.53 to 2.63 Å, and one F atom has moved 1.0 Å away from it. At a charge of 0, with one unpaired electron and 93% of the atoms' spin on two F, it has 1 F at 1.95 Å and 2 Ca at 2.32 Å, and one F atom has moved 0.9 Å away from it. At a charge of +1, it has 2 F at 1.72 to 1.74 Å.", "These energies put the crystal 1 meV per atom above its competing phases of other formulas, which is within the functional's error, so it is taken as level with them, which narrows the chemical potentials' range or fixes them. From its element at 0 K, whatever else that would form, it costs 1.09 eV less.", "At a charge of 0 the defect can capture an electron from the conduction-band bottom, which frees 6.42 eV. The atoms then move, by 5.8 amu^½ Å in mass-weighted distance, and give 2.69 eV to phonons, so the emission peaks at 3.73 eV. Of that relaxation, 0.67 eV is the correction for the cell's size, mostly for the ions' polarisation beyond it. The motion and its forces are only those within the cell. By the forces that set off that motion, the phonons' mean energy is 54 meV, and so the Huang–Rhys factor is 50. That makes the band 0.90 eV wide at half its height in the cold, and 1.02 eV at 300 K. The two states' parabolas cross 1.3 eV up, which is the classical barrier to capture without light. Any error in HSE06's gap passes into these energies. Stiff modes rule the phonons' mean energy, so the Huang–Rhys factor is a lower bound. The electron is taken from its band's edge, though by this method it first traps itself in this crystal, by 0.39 eV, which would lower the zero-phonon line by as much. In our tests in GaN, this method's emission peaks were 0.15 to 0.9 eV too low.", "F₂ is taken as no richer than at 1000 K and 1 bar, and all else is at 0 K. With the Fermi level less than 5.12 eV below the conduction-band bottom its energy is below zero, so it would form until it had pushed the Fermi level back.", "The level (+1/0) lies inside r²SCAN's own valence band, and would leave the gap if it moved with that edge to HSE06's. By this method, the last hole at a charge of +1 is bound hardly more deeply, if at all, than one that traps itself in the perfect crystal, which gains 1.85 eV with its self-interaction avoided. So it may belong or pass to the host, and that charge may not be stable. Each charge's spin was chosen at a k-point that splits degenerate levels, and in PBEsol unless another came close there, so a higher one may be the true one. Only its likeliest places were calculated, so a lower one may have been missed. Only the nearest neighbours are listed, so longer bonds may be left out. HSE06 often makes so wide a gap too narrow, by a few tenths of an eV or, in the widest, by over 2 eV, so levels may lie further from one edge or both than is given, and one just inside the true gap may be missed. The edges' error also passes into the formation energies of charged states, and of those with a shallow or localised carrier.", "The remaining notes are on the crystal's structure and ground state.", "Learned potentials relaxed some other structures of this formula and put them higher, and DFT didn't calculate them, so one may still be lower."], "on_the_method": {"known_error": "This sort of defect wasn't checked systematically, but donors' levels deeper than 0.1 eV were 0.4 eV from measured ones on average, and anion vacancies' 0.6 eV; formation energies were 0.5 eV off for Schottky and Frenkel pairs, nearly all in halides, and a like calculation of neutral oxygen vacancies was 0.8 eV off."}}, "run_times": {"this_property": ["Our DFT code, r²SCAN single point (20 atoms, 36 k-points): 8 s on 4 vCPUs (AMD EPYC).", "Our DFT code, HSE06 single point with band energies (20 atoms, 3×3×3 k-mesh, bands at 2 k-points): 80 s on 16 vCPUs (AMD EPYC).", "Our DFT code, r²SCAN single point with band energies (20 atoms, 64 k-points, bands at 4 k-points): 18 s on 4 vCPUs (AMD EPYC).", "Our DFT code, r²SCAN DFPT Γ-point phonons, permittivity and Born charges with their ground state (20 atoms, 36 k-points, further k-points of its own for the field's response): 34 s on 16 vCPUs (AMD EPYC).", "pydefect, finite-size charge corrections, 11 runs: 2 to 4 s each on 4 vCPUs, summing to 28 s.", "Its runs, timed or not, include those on the perfect crystal, and any on an element, but not those behind its hull of competing phases."]}}